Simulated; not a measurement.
{"formula": "K5Nb(CN)8", "space_group": "I-4", "property": "piezoelectric response", "method": {"name": "r²SCAN, from the Berry phases and stresses of strained cells, the Born charges and the vibrations at Γ, at 0 K", "program": "dft", "known_error": "In our tests of r²SCAN on three crystals like wurtzite, d₃₃ was 2 to 20% from the measured one, and a soft crystal's coefficients, or those whose electrons' and atoms' parts largely cancel, can be much further off."}, "notes": ["The remaining notes are on the crystal's structure and ground state.", "The gap in r²SCAN is typically 20 to 30% too narrow, by our tests."], "structure": {"cell": {"a": 9.197, "c": 9.091}, "sites": [["K", "2a", 0, 0, 0], ["K", "8g", 0.1283, 0.2313, 0.6447], ["Nb", "2c", 0, 0.5, 0.25], ["C", "8g", 0.0341, 0.364, 0.0465], ["C", "8g", 0.0651, 0.274, 0.3077], ["N", "8g", 0.0471, 0.2963, 0.9387], ["N", "8g", 0.1006, 0.1536, 0.3303]], "relaxed_in": "r²SCAN", "starting_structure": "a measured one from the Crystallography Open Database"}, "values": {"largest_longitudinal_e_C_per_m2": null, "largest_longitudinal_d_pC_per_N": null, "largest_shear_d_pC_per_N": null, "size_of_hydrostatic_d_pC_per_N": null, "largest_longitudinal_g_mV_m_per_N": null, "largest_thickness_coupling_k2_percent": null, "largest_shear_thickness_coupling_k2_percent": null, "largest_clamped_film_e31f_C_per_m2": null, "largest_harvesting_figure_GPa": null, "e_C_per_m2": null, "d_pC_per_N": null}, "ground_state": {"method": "r²SCAN", "program": "dft", "energy_above_hull_meV_per_atom": 141, "magnetic_order": "none"}, "notes_on_the_results": {"notes": ["No reliable coefficients were found. The lowest vibration at Γ has a frequency of 10i cm⁻¹, which is within its error of zero, so the calculation can't tell whether the crystal would distort. That vibration's kinetic energy is 90% K."]}, "run_times": {"this_property": ["r²SCAN DFPT Γ-point phonons, permittivity and Born charges with their ground state (22 atoms, 45 k-points, further k-points of its own for the field's response): 70 s on 16 vCPUs (Intel Xeon)."]}}